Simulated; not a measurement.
{"formula": "Sr2RhZrO6", "space_group": "Fm-3m", "property": "relaxed structure and formation energy", "method": {"name": "r²SCAN", "program": "dft", "known_error": "On oxides and halides in our tests, it missed measured formation enthalpies by 0.07 eV per atom and volumes by 1% on average. Its competing phases and elements may have used any of our builds. Put on one zero, their energies agreed within 0.13 meV per atom in nine of ten, but about one magnetic run in fifty ended in another state."}, "notes": ["A learned potential took the relaxation's first steps, and DFT finished it. No distortion of lower symmetry was looked for, except any that an order of spins or orbitals brings, so the crystal may be unstable against one.", "The hull is built from a list of measured and predicted phases of these elements, in the same method. Most of those were relaxed by a learned potential and then loosely by DFT, which in a few left the potential's cell as it was.", "In our tests the cohesive energies of 22 transition metals missed by 0.4 eV per atom on average, and a compound carries its elements' errors in proportion.", "The states at the Fermi level are averaged over about 0.1 eV.", "The formation energy is relative to fcc Sr (ferromagnetic in r²SCAN, unlike the real metal; the moments lower that metal by about 8 meV per Sr atom), fcc Rh, ω-Zr (lower in r²SCAN than its usual form) and O₂ molecules.", "Without a U, r²SCAN can turn an insulating oxide or halide with moments into a metal.", "The calculation leaves out spin–orbit coupling, which is strong on Rh, and can change or remove the moments, and with them the order and any gap.", "r²SCAN can give a metal moments that are too large, or that the real one lacks, and can choose the wrong order."], "caution": "Some of these results are doubtful; see the notes after them.", "values": {"formation_energy_eV_per_atom": -2.721, "energy_above_hull_meV_per_atom": 9, "cohesive_energy_eV_per_atom": 5.9, "band_gap_eV": 0.0, "states_at_fermi_level_per_eV_per_atom": 0.32, "unenhanced_sommerfeld_coefficient_mJ_per_K2_per_mol_of_atoms": 0.76, "density_g_per_cm3": 5.94, "volume_Å3_per_atom": 13.02, "magnetic_order": "ferromagnetic", "kind_of_order_is_decided_in_this_method": true, "net_moment_μB_per_formula_unit": 1.0, "dimensions_of_bonding": 3, "is_polar": false, "nearest_neighbours_Å": {"Rh–O": 1.97, "Zr–O": 2.05, "Sr–O": 2.84}, "neighbours": {"Sr": "12 O at 2.84 Å [SrO₁₂ cuboctahedron]", "Rh": "6 O at 1.97 Å [RhO₆ octahedron]", "Zr": "6 O at 2.05 Å [ZrO₆ octahedron]", "O": "1 Rh at 1.97 Å, 1 Zr at 2.05 Å (Rh–O–Zr 180°) and 4 Sr at 2.84 Å"}, "shortest_distances_of_other_pairs_Å": {"Sr–Rh": 3.48, "Sr–Zr": 3.48}, "lowest_mixture_of_other_formulas": [{"formula": "SrRhO3", "space_group": "Cmcm", "share_of_atoms": 0.5, "formation_energy_eV_per_atom": -1.853, "structure_is_by_analogy": true}, {"formula": "SrZrO3", "space_group": "Pnma", "share_of_atoms": 0.5, "formation_energy_eV_per_atom": -3.592, "structure_is_from": "the Materials Project"}], "energy_above_that_mixture_meV_per_atom": 2}, "structure": {"cell": {"a": 8.045}, "sites": [["Sr", "8c", 0.25, 0.25, 0.25], ["Rh", "4a", 0, 0, 0], ["Zr", "4b", 0.5, 0.5, 0.5], ["O", "24e", 0.2446, 0, 0]], "relaxed_in": "r²SCAN", "before_relaxation": {"source": "a calculated one from the Alexandria database", "space_group": "Fm-3m", "cell": {"a": 8.148}, "sites": [["Sr", "8c", 0.25, 0.25, 0.25], ["Rh", "4a", 0, 0, 0], ["Zr", "4b", 0.5, 0.5, 0.5], ["O", "24e", 0.2449, 0, 0]]}}, "notes_on_the_results": {"notes": ["Through its 12 O, Sr shares faces with 6 Sr, 4 Rh and 4 Zr, and corners with 12 Sr. Through its 6 O, Rh shares faces with 8 Sr, and corners with 6 Zr. Through its 6 O, Zr shares faces with 8 Sr, and corners with 6 Rh.", "The crystal lies 9 meV per atom above another structure of this formula, one built by analogy with a form of Sr₂ZrVO₆, in space group P-1. That structure has a formation energy of −2.729 eV per atom and 12.9 Å³ per atom, and is listed with 10 atoms in its primitive cell. On its own mesh of k-points, that structure's gap is zero in r²SCAN (a full calculation may find another magnetic order, and a gap that differs by about 1 eV).", "The Rh ions lie on a symmetry axis and, by a rough count from the net moment, may have their d level partly filled. Uniform strains that split it led to no clearly lower state, but no run started from a Jahn–Teller distortion that alternates from ion to ion. So r²SCAN could have missed a gap that needs such a distortion, or an order of the orbitals or charges."]}, "run_times": {"relaxation_and_ground_state": ["The learned potential PET-MAD, first guess at the structure, which DFT may not use (10 atoms): 10 s on 4 vCPUs (AMD EPYC).", "r²SCAN single point, 19 runs: from 6 s (10 atoms, 6×6×6 k-mesh, light settings) to 18 s (10 atoms, 1,024 k-points, spin-polarised) on 4 vCPUs (AMD EPYC), summing to 3.0 min.", "r²SCAN single point, 3 runs (spin-polarised): from 16 s (40 atoms, 64 k-points, light settings) to 42 s (40 atoms, 256 k-points) on 16 vCPUs (AMD EPYC), summing to 76 s.", "r²SCAN relaxation (10 atoms, 7×7×7 k-mesh, spin-polarised, 4 steps): 6 s on 16 vCPUs (AMD EPYC).", "r²SCAN single point with band energies (10 atoms, 1,024 k-points, bands at 72 k-points, spin-polarised): 10 s on 16 vCPUs (AMD EPYC).", "r²SCAN single point with band energies (10 atoms, 1,024 k-points, bands at 5 k-points, spin-polarised): 16 s on 4 vCPUs (AMD EPYC).", "Together these used 38 vCPU-minutes."]}}